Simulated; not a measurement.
{"material": "amorphous SiO₂/largely crystalline HfO₂ with an oxide layer of 75% Tb and 25% Ti", "family": "dipole layers between amorphous silica and largely crystalline hafnia", "design": {"dopant": "Ti", "codopant": "Tb", "share": 75}, "added_cations_1e14_per_cm2": {"Tb": 5.44, "Ti": 1.81}, "method": "Learned potentials made this structure. NEP89 quenched the two films, and PET-MAD relaxed them, and then, with every mass set to 25 u, melted the middle of the stack at 5000 K, held it at 3200 K for 4.5 ps, cooled it to 1400 K in 9 ps and then to 100 K, and relaxed it. r²SCAN in our DFT code at 500 eV (PAW, Γ point, dipole correction) then relaxed it for up to 12 steps, towards 0.12 eV/Å. Atoms tagged 0 stayed where the potentials put them, and those tagged 2 moved as one body. The undoped stacks' and crystalline oxides' values were calculated beforehand in our DFT code, with the same PAW files. A threshold shift is the vacuum step of a blank, which is the same stack with a layer of HfO₂, less this stack's. The learned potential is poor for open 4f shells, so it melted Y in place of Tb, and only the DFT relaxation tells the two apart. There Tb is trivalent, with its 4f electrons held in the core, so their levels are left out of the gap.", "check_against_measurements": "This method missed its check: for six elements, differences between mean shifts were 0.32 V off, where 0.25 was allowed and predicting no change gives 0.44. That supports a large change's direction, and not its size. The other quantities are unchecked. No measured shift was compared for Tb. Measured with Ti alone, in other stacks: about +0.25 V for 1 nm of its oxide (Maeng et al., Applied Physics Letters 96, 082905, 2010).", "limits": "There is no silicon channel, gate metal or fixed charge, and the layer was put at the interface by hand. The potentials have no explicit long-range electrostatics. PET-MAD's energies favour large dipoles more than r²SCAN's do, so it probably exaggerates differences between layers. The slab's free faces can set its gap. The melt's height is fixed by an assumed volume for each oxide, which the added thickness mostly repeats.", "note": "This is one small glass. Its step scatters from glass to glass by 0.6 to 1.2 V, depending on the layer, so only the mean of many is a prediction. A state's shares are as our DFT code divides it among the atoms, and another division would give other shares.", "caution": "Some of these results are doubtful; see the notes after them.", "zero_of_the_shifts": "The blank only adds HfO₂ to HfO₂, which should shift nothing, yet its vacuum step lies 0.26 ± 0.05 V from that of the stack with no layer, for an unknown cause. So the zero of these shifts is unsure by about that much, and those from the blank were mostly more negative than the measured ones. This layer's mean shift is negative from the blank and positive from the stack with no layer, so the calculation doesn't show which way it moves a threshold.", "threshold_shift_of_all_cells_V": {"mean": -0.257, "standard_error": 0.068, "cells": 128, "mean_from_the_stack_with_no_layer": 0.008}, "r2SCAN": {"vacuum_step_hafnia_less_silica_eV": -1.275, "slab_gap_eV": 3.243, "highest_filled_state_shares": {"O": 0.96, "Si": 0.04, "Hf": 0.0, "Ti": 0.0, "Tb": 0.01}, "lowest_empty_state_shares": {"O": 0.29, "Si": 0.01, "Hf": 0.12, "Ti": 0.57, "Tb": 0.02}, "threshold_shift_V": -0.516, "largest_force_left_eV_per_angstrom": 0.097, "dopants": {"Tb": {"effective_coordination_number": 5.18, "oxygen_bond_angstrom": 2.291, "share_of_its_oxygens_on_Si": 0.64, "share_of_its_oxygens_on_Hf": 0.39}, "Ti": {"effective_coordination_number": 3.85, "oxygen_bond_angstrom": 1.847, "share_of_its_oxygens_on_Si": 0.12, "share_of_its_oxygens_on_Hf": 0.62}}, "Si_O_Si_bridges": 40, "oxygens_on_one_Si": 16, "O_O_bonds": 0}, "structure_from_the_learned_potentials": {"cell_angstrom": [10.5, 10.5, 29.0], "elements": "O O Si O Si O Si O O O O Si O Si O O Si O O O O O O Si O O O O Si O O O Si Si Si O O Si O O Si O Si O O Si Si O O Si O Si Si O Si Si O O O O O O O O O O O Si O O Si Si Hf O O Hf O Hf Hf O O O O O O Hf O Hf O O O O O Hf Hf O Hf Hf O O Hf Hf O O Hf Hf Hf O O Hf O Hf O O O O O O Hf Hf O O O Hf O Hf O O O O O O O O O O O O Hf O O O Hf Hf Ti O Tb O O Tb O O O O O Tb Tb Tb O Tb O O Ti O O", "tags": "111000110001001010101111110011110111101001001100010100001011100110110101222222112212222211212222122111211211212111222212121211211121111121121121111111111111111111111", "positions_angstrom": [[7.278, 3.54, 10.348], [2.962, 5.943, 9.846], [2.24, 7.092, 10.73], [10.055, 2.446, 8.873], [4.059, 4.326, 5.923], [10.076, 6.903, 7.715], [6.917, 6.758, 15.64], [6.859, 9.649, 10.502], [9.13, 8.247, 5.836], [6.52, 6.773, 7.678], [8.006, 0.011, 5.768], [4.716, 8.982, 10.581], [5.602, 4.932, 5.857], [1.937, 6.441, 5.615], [1.134, 7.649, 9.659], [5.473, 0.71, 6.505], [8.932, 2.968, 13.954], [7.048, 4.171, 7.91], [9.987, 4.158, 14.154], [9.766, 10.467, 7.621], [8.903, 0.664, 10.2], [5.4, 7.866, 9.604], [4.349, 10.208, 9.55], [4.009, 1.233, 9.245], [5.516, 2.007, 9.15], [3.324, 8.244, 11.033], [3.003, 5.303, 5.077], [2.064, 6.485, 7.24], [7.808, 8.456, 11.01], [7.354, 2.826, 14.573], [1.922, 3.666, 9.376], [6.745, 7.567, 11.877], [3.913, 1.186, 6.349], [6.976, 6.243, 12.712], [6.144, 3.568, 9.14], [5.022, 9.755, 12.043], [5.643, 3.045, 17.301], [9.46, 9.825, 6.131], [4.786, 4.326, 9.554], [7.665, 1.368, 7.963], [1.809, 9.397, 5.872], [8.098, 7.636, 9.621], [6.841, 5.403, 6.854], [6.835, 9.361, 7.881], [9.195, 8.64, 11.79], [0.539, 3.031, 10.044], [6.793, 7.977, 8.737], [0.389, 10.054, 5.347], [3.007, 0.001, 5.64], [4.247, 10.03, 13.451], [3.948, 2.685, 5.631], [3.237, 4.607, 9.016], [1.074, 7.456, 8.076], [0.328, 6.162, 5.31], [9.141, 1.09, 8.637], [9.542, 6.713, 6.188], [3.455, 8.796, 14.081], [3.537, 4.511, 7.404], [3.036, 3.282, 13.095], [5.756, 5.271, 12.859], [1.448, 6.635, 12.054], [3.166, 1.264, 7.795], [1.465, 8.93, 7.435], [0.719, 1.98, 11.247], [7.592, 6.82, 14.124], [2.218, 7.992, 5.11], [3.146, 0.697, 13.055], [8.582, 4.099, 11.228], [8.254, 5.712, 6.075], [3.38, 1.849, 10.616], [6.946, 0.243, 7.011], [3.633, 2.03, 12.23], [9.893, 8.756, 23.486], [2.89, 2.259, 21.917], [8.139, 4.663, 23.912], [8.142, 0.849, 22.397], [9.888, 2.261, 21.914], [4.64, 0.849, 22.4], [4.525, 4.901, 17.404], [8.803, 3.57, 19.2], [2.89, 7.507, 21.9], [1.141, 9.901, 23.918], [8.211, 0.714, 19.948], [8.145, 9.905, 23.918], [9.892, 4.979, 22.098], [6.392, 8.758, 23.49], [6.39, 10.234, 22.108], [1.143, 6.094, 22.38], [3.51, 4.366, 15.697], [9.313, 2.849, 16.517], [4.638, 9.904, 23.923], [0.4, 9.658, 16.452], [9.896, 7.507, 21.898], [2.892, 3.512, 23.498], [6.391, 3.515, 23.494], [8.139, 2.219, 23.869], [2.607, 2.551, 19.865], [9.89, 3.513, 23.496], [9.893, 10.233, 22.102], [4.559, 6.419, 20.301], [1.67, 8.952, 14.994], [7.203, 0.744, 14.716], [4.643, 2.217, 23.874], [5.639, 0.172, 17.653], [6.448, 6.851, 19.771], [1.142, 0.848, 22.396], [9.86, 1.941, 19.751], [8.263, 6.128, 20.265], [1.141, 7.458, 23.856], [10.042, 5.152, 19.756], [1.142, 4.657, 23.914], [10.112, 7.59, 17.171], [0.619, 7.259, 15.268], [8.267, 6.625, 16.525], [6.391, 4.98, 22.092], [8.144, 7.465, 23.851], [6.387, 2.26, 21.913], [2.893, 4.977, 22.1], [2.79, 7.328, 19.646], [8.142, 6.098, 22.378], [0.56, 9.325, 13.439], [4.643, 4.661, 23.914], [3.821, 6.885, 17.822], [2.891, 8.756, 23.488], [1.242, 1.768, 15.693], [7.648, 10.095, 18.352], [1.137, 2.214, 23.871], [6.267, 8.58, 18.842], [8.907, 8.66, 18.291], [2.966, 9.587, 16.603], [6.393, 7.51, 21.899], [5.33, 0.165, 14.527], [10.39, 0.907, 18.116], [1.239, 0.922, 20.221], [0.8, 3.494, 19.846], [6.15, 5.3, 15.758], [4.645, 7.464, 23.851], [8.306, 5.506, 12.017], [4.631, 8.78, 17.406], [2.891, 10.232, 22.104], [4.596, 1.654, 20.004], [1.172, 8.125, 18.448], [4.642, 6.096, 22.379], [1.672, 10.136, 18.138], [10.1, 1.295, 16.253], [7.759, 0.229, 12.941], [6.837, 1.143, 11.192], [8.144, 0.237, 16.422], [5.253, 2.219, 12.455], [7.944, 4.38, 17.275], [2.889, 1.413, 18.106], [5.938, 7.971, 16.055], [10.031, 4.273, 10.567], [6.289, 5.474, 18.379], [3.371, 9.195, 19.143], [10.222, 7.184, 13.093], [10.012, 0.332, 12.17], [1.642, 3.604, 14.76], [9.502, 1.452, 14.265], [5.155, 3.81, 14.199], [1.243, 6.151, 20.28], [3.479, 3.984, 18.777], [4.756, 1.686, 18.221], [8.57, 2.867, 12.318], [10.127, 5.704, 17.899]]}, "structure_after_r2SCAN": {"cell_angstrom": [10.5, 10.5, 29.0], "elements": "O O Si O Si O Si O O O O Si O Si O O Si O O O O O O Si O O O O Si O O O Si Si Si O O Si O O Si O Si O O Si Si O O Si O Si Si O Si Si O O O O O O O O O O O Si O O Si Si Hf O O Hf O Hf Hf O O O O O O Hf O Hf O O O O O Hf Hf O Hf Hf O O Hf Hf O O Hf Hf Hf O O Hf O Hf O O O O O O Hf Hf O O O Hf O Hf O O O O O O O O O O O O Hf O O O Hf Hf Ti O Tb O O Tb O O O O O Tb Tb Tb O Tb O O Ti O O", "tags": "111000110001001010101111110011110111101001001100010100001011100110110101222222112212222211212222122111211211212111222212121211211121111121121121111111111111111111111", "positions_angstrom": [[7.342, 3.454, 10.302], [3.037, 5.937, 9.818], [2.26, 7.03, 10.71], [10.055, 2.446, 8.873], [4.059, 4.326, 5.923], [10.076, 6.903, 7.715], [7.289, 6.591, 15.556], [7.11, 9.589, 10.395], [9.13, 8.247, 5.836], [6.52, 6.773, 7.678], [8.006, 0.011, 5.768], [4.632, 8.961, 10.519], [5.602, 4.932, 5.857], [1.937, 6.441, 5.615], [1.147, 7.598, 9.661], [5.473, 0.71, 6.505], [9.161, 2.89, 13.859], [7.048, 4.171, 7.91], [10.153, 4.13, 14.071], [9.766, 10.467, 7.621], [9.003, 0.66, 10.194], [5.411, 7.87, 9.63], [4.333, 10.17, 9.468], [4.034, 1.218, 9.226], [5.538, 1.966, 9.113], [3.271, 8.258, 11.028], [3.003, 5.303, 5.077], [2.064, 6.485, 7.24], [7.954, 8.364, 10.955], [7.653, 2.719, 14.615], [1.972, 3.64, 9.362], [6.862, 7.587, 11.902], [3.913, 1.186, 6.349], [7.093, 6.212, 12.646], [6.175, 3.518, 9.127], [5.163, 9.764, 11.886], [6.048, 2.83, 17.112], [9.46, 9.825, 6.131], [4.822, 4.278, 9.554], [7.665, 1.368, 7.963], [1.809, 9.397, 5.872], [8.095, 7.491, 9.576], [6.841, 5.403, 6.854], [6.835, 9.361, 7.881], [9.36, 8.506, 11.714], [0.594, 2.991, 10.018], [6.793, 7.977, 8.737], [0.389, 10.054, 5.347], [3.007, 0.001, 5.64], [4.485, 9.997, 13.365], [3.948, 2.685, 5.631], [3.28, 4.581, 9.014], [1.074, 7.456, 8.076], [0.328, 6.162, 5.31], [9.141, 1.09, 8.637], [9.542, 6.713, 6.188], [3.768, 8.69, 13.923], [3.537, 4.511, 7.404], [3.168, 3.233, 13.098], [5.86, 5.273, 12.863], [1.542, 6.506, 12.036], [3.166, 1.264, 7.795], [1.465, 8.93, 7.435], [0.811, 1.923, 11.193], [7.88, 6.693, 14.018], [2.218, 7.992, 5.11], [3.339, 0.634, 13.036], [8.646, 4.038, 11.155], [8.254, 5.712, 6.075], [3.457, 1.816, 10.622], [6.946, 0.243, 7.011], [3.761, 1.997, 12.222], [10.375, 8.432, 23.33], [3.371, 1.935, 21.761], [8.62, 4.339, 23.756], [8.624, 0.525, 22.241], [10.369, 1.937, 21.758], [5.122, 0.525, 22.244], [4.946, 4.686, 17.339], [9.265, 3.293, 19.031], [3.371, 7.183, 21.745], [1.623, 9.577, 23.762], [8.675, 0.433, 19.802], [8.626, 9.581, 23.762], [10.373, 4.656, 21.942], [6.874, 8.434, 23.334], [6.872, 9.91, 21.952], [1.624, 5.771, 22.224], [3.813, 4.215, 15.694], [9.875, 2.69, 16.395], [5.12, 9.581, 23.767], [0.781, 9.41, 16.357], [10.378, 7.183, 21.742], [3.373, 3.188, 23.343], [6.872, 3.192, 23.338], [8.621, 1.895, 23.714], [3.06, 2.254, 19.729], [10.371, 3.19, 23.34], [10.374, 9.91, 21.946], [5.033, 6.149, 20.152], [1.986, 8.734, 14.85], [7.48, 0.634, 14.7], [5.124, 1.893, 23.718], [6.053, -0.056, 17.471], [6.92, 6.608, 19.634], [1.623, 0.524, 22.24], [10.312, 1.675, 19.594], [8.732, 5.839, 20.111], [1.623, 7.135, 23.7], [10.501, 4.862, 19.602], [1.623, 4.333, 23.758], [10.54, 7.359, 17.072], [0.989, 7.014, 15.169], [8.679, 6.433, 16.372], [6.873, 4.657, 21.936], [8.626, 7.141, 23.696], [6.868, 1.936, 21.758], [3.375, 4.654, 21.944], [3.243, 7.071, 19.536], [8.624, 5.774, 22.222], [0.72, 9.149, 13.432], [5.124, 4.338, 23.758], [4.251, 6.653, 17.715], [3.372, 8.432, 23.332], [1.641, 1.548, 15.457], [8.044, 9.85, 18.223], [1.618, 1.89, 23.715], [6.676, 8.355, 18.741], [9.311, 8.43, 18.164], [3.344, 9.31, 16.483], [6.875, 7.186, 21.744], [5.59, 0.115, 14.42], [10.883, 0.729, 17.942], [1.704, 0.605, 20.059], [1.262, 3.204, 19.713], [6.501, 5.157, 15.681], [5.126, 7.14, 23.696], [8.353, 5.463, 11.875], [5.015, 8.57, 17.308], [3.373, 9.908, 21.949], [5.066, 1.388, 19.823], [1.582, 7.88, 18.362], [5.123, 5.772, 22.223], [2.083, 9.884, 18.031], [10.533, 1.091, 16.077], [7.966, 0.144, 12.91], [6.951, 1.04, 11.161], [8.543, 0.063, 16.315], [5.383, 2.188, 12.405], [8.383, 4.175, 17.091], [3.318, 1.165, 17.948], [6.353, 7.835, 15.961], [10.113, 4.236, 10.548], [6.748, 5.23, 18.258], [3.796, 8.951, 19.037], [10.308, 7.02, 13.104], [10.196, 0.197, 12.102], [1.845, 3.571, 14.804], [9.782, 1.388, 14.126], [5.383, 3.707, 14.161], [1.719, 5.848, 20.119], [3.946, 3.702, 18.69], [5.177, 1.463, 18.04], [8.651, 2.835, 12.274], [10.543, 5.453, 17.753]]}, "notes_on_the_results": {"known_limit": "Where our DFT code holds a lanthanide's 4f shell in the core, it uses pslibrary's PAW files with an added f projector. That projector was set by agreement with VASP, so a repeat in VASP isn't wholly independent. "}, "run_times": ["melt and quench of 2 cells with the learned potential PET-MAD, 64 runs (165 atoms): 2,053 to 5,616 s each on 4 vCPUs (AMD EPYC, Intel Xeon).", "r²SCAN relaxation in our DFT code, 128 runs (165 atoms): 130 to 933 s each on 16 vCPUs (AMD EPYC, Intel Xeon).", "HSE06 single point in our DFT code, 4 runs (165 atoms): 661 to 766 s each on 16 vCPUs (AMD EPYC)."]}